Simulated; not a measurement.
{"material": "amorphous SiO₂/largely crystalline HfO₂ with an oxide layer of 75% Y and 25% P", "family": "dipole layers between amorphous silica and largely crystalline hafnia", "design": {"dopant": "P", "codopant": "Y", "share": 75}, "added_cations_1e14_per_cm2": {"P": 1.81, "Y": 5.44}, "method": "Learned potentials made this structure. NEP89 quenched the two films, and PET-MAD relaxed them, and then, with every mass set to 25 u, melted the middle of the stack at 5000 K, held it at 3200 K for 4.5 ps, cooled it to 1400 K in 9 ps and then to 100 K, and relaxed it. r²SCAN at 500 eV (PAW, Γ point, dipole correction) then relaxed it for up to 12 steps, towards 0.12 eV/Å. Atoms tagged 0 stayed where the potentials put them, and those tagged 2 moved as one body. The undoped stacks' and crystalline oxides' values were calculated beforehand in the DFT code, with the same PAW files. A threshold shift is the vacuum step of a blank, which is the same stack with a layer of HfO₂, less this stack's. In trials with P alone, no chain of bonds joined the silica to the hafnia in 3 of 16 cells. The shift of such a cell is that of two separate faces with the oxide between them, and not of a bonded gate stack.", "check_against_measurements": "This method missed its check: for six elements, differences between mean shifts were 0.32 V off, where 0.25 was allowed and predicting no change gives 0.44. That supports a large change's direction, and not its size. The other quantities are unchecked. No measured shift was compared for P. Measured with Y alone, in other stacks: −0.14 V for 0.1 nm of its oxide, and −0.22 V for 0.7 nm (Zheng et al., IEEE Transactions on Electron Devices, 2022).", "limits": "There is no silicon channel, gate metal or fixed charge, and the layer was put at the interface by hand. The potentials have no explicit long-range electrostatics. PET-MAD's energies favour large dipoles more than r²SCAN's do, so it probably exaggerates differences between layers. The slab's free faces can set its gap. The melt's height is fixed by an assumed volume for each oxide, which the added thickness mostly repeats.", "note": "This is one small glass. Its step scatters from glass to glass by 0.6 to 1.2 V, depending on the layer, so only the mean of many is a prediction. A state's shares are as the DFT code divides it among the atoms, and another division would give other shares.", "zero_of_the_shifts": "The blank only adds HfO₂ to HfO₂, which should shift nothing, yet its vacuum step lies 0.26 ± 0.05 V from that of the stack with no layer, for an unknown cause. So the zero of these shifts is unsure by about that much, and those from the blank were mostly more negative than the measured ones.", "threshold_shift_of_all_cells_V": {"mean": -0.339, "standard_error": 0.076, "cells": 128, "mean_from_the_stack_with_no_layer": -0.074}, "r2SCAN": {"vacuum_step_hafnia_less_silica_eV": 0.335, "slab_gap_eV": 3.503, "highest_filled_state_shares": {"Si": 0.0, "O": 0.95, "Hf": 0.05, "P": 0.0, "Y": 0.0}, "lowest_empty_state_shares": {"Si": 0.13, "O": 0.68, "Hf": 0.03, "P": 0.01, "Y": 0.15}, "threshold_shift_V": -1.753, "largest_force_left_eV_per_angstrom": 0.146, "dopants": {"P": {"effective_coordination_number": 3.91, "oxygen_bond_angstrom": 1.536, "share_of_its_oxygens_on_Si": 0.12, "share_of_its_oxygens_on_Hf": 0.75}, "Y": {"effective_coordination_number": 4.81, "oxygen_bond_angstrom": 2.23, "share_of_its_oxygens_on_Si": 0.36, "share_of_its_oxygens_on_Hf": 0.72}}, "Si_O_Si_bridges": 42, "oxygens_on_one_Si": 12, "O_O_bonds": 0}, "structure_from_the_learned_potentials": {"cell_angstrom": [10.5, 10.5, 30.0], "elements": "Si O O Si Si Si Si O O Si Si O Si O O O O O O Si O O Si O O O O Si O Si O Si O O O O O O Si O O O Si O Si O Si Si O Si O Si Si O O Si O O O O O O O Si O Si O O O O O O O O O Hf Hf Hf O O O Hf O Hf O Hf O Hf Hf Hf O O O Hf O O Hf Hf O O Hf Hf O O O Hf O O Hf O O Hf O O O O O Hf Hf O O Hf O O Hf O O Hf Hf O O O O O O O O O O O Hf O O O O O O P O Y O Y O O O O P O Y O O O Y Y O Y", "tags": "0001100000110101011101100110010111110111010011111000110111100100101010101212122222122221221121121121212111221112112121221122122221112112112111221111111111111111111111", "positions_angstrom": [[0.76, 0.581, 6.155], [4.452, 4.374, 8.321], [8.65, 3.185, 7.044], [4.17, 3.88, 12.279], [9.327, 3.546, 10.583], [4.683, 7.5, 6.854], [5.706, 1.906, 6.247], [0.191, 9.733, 6.861], [2.17, 0.05, 5.502], [8.631, 1.666, 6.455], [3.531, 6.77, 12.425], [4.055, 7.028, 10.882], [9.533, 9.768, 8.004], [7.803, 0.169, 11.087], [4.379, 6.017, 6.241], [1.988, 3.271, 18.429], [1.183, 1.844, 7.08], [2.457, 0.19, 11.925], [7.762, 4.03, 10.948], [1.041, 10.422, 12.636], [5.341, 3.475, 5.983], [5.696, 10.089, 9.605], [7.294, 3.755, 12.458], [3.704, 10.429, 7.757], [3.813, 7.754, 8.21], [1.884, 6.7, 12.405], [10.188, 3.713, 11.916], [9.352, 4.511, 7.648], [2.787, 3.875, 6.344], [3.631, 8.682, 16.405], [4.206, 8.718, 5.864], [1.536, 10.489, 15.696], [9.965, 10.015, 9.591], [7.937, 2.584, 13.299], [0.987, 0.517, 14.173], [0.678, 8.887, 12.541], [7.197, 1.58, 5.704], [6.548, 8.667, 11.975], [3.191, 4.404, 9.325], [4.159, 7.901, 13.346], [8.646, 0.603, 7.697], [3.837, 4.157, 10.753], [1.56, 3.396, 7.291], [2.054, 3.38, 8.837], [3.076, 7.264, 9.574], [3.839, 5.262, 13.06], [0.909, 7.663, 11.477], [3.761, 1.092, 11.617], [1.815, 8.129, 10.174], [7.62, 7.162, 8.003], [9.89, 1.242, 5.462], [4.726, 0.668, 8.787], [6.303, 10.042, 11.127], [3.492, 2.42, 12.543], [8.622, 8.436, 8.0], [9.305, 0.568, 10.643], [7.154, 6.859, 9.497], [3.902, 1.386, 10.017], [6.39, 0.019, 14.683], [9.582, 4.357, 9.244], [0.354, 4.46, 7.012], [10.28, 0.739, 11.986], [4.675, 0.869, 5.527], [4.265, 4.461, 6.696], [9.258, 2.03, 10.038], [3.661, 10.243, 6.132], [2.43, 5.822, 9.251], [8.454, 5.859, 7.419], [9.972, 7.081, 11.167], [5.608, 1.663, 7.864], [3.07, 9.945, 15.462], [6.298, 7.531, 7.116], [2.429, 4.818, 20.558], [6.606, 1.587, 24.536], [1.43, 9.887, 19.119], [5.168, 1.586, 23.01], [5.833, 8.764, 14.137], [10.424, 5.081, 23.006], [6.281, 10.335, 22.724], [9.051, 5.08, 24.474], [3.755, 6.841, 22.531], [10.418, 1.585, 23.008], [4.94, 6.425, 18.775], [5.166, 8.587, 23.016], [3.753, 10.339, 22.528], [7.754, 10.334, 24.108], [9.013, 3.326, 22.523], [1.301, 8.328, 18.041], [7.756, 6.834, 24.109], [7.757, 3.331, 24.106], [5.795, 0.249, 19.041], [10.222, 8.369, 20.86], [3.795, 8.591, 24.488], [0.898, 4.876, 19.084], [7.335, 5.508, 17.835], [9.007, 6.836, 22.524], [3.65, 9.942, 19.938], [6.996, 10.128, 20.524], [1.354, 8.586, 24.535], [3.078, 5.011, 16.491], [2.504, 6.836, 24.113], [6.255, 2.264, 19.135], [6.29, 3.334, 22.715], [5.362, 8.901, 20.834], [8.628, 9.669, 19.422], [3.528, 3.099, 20.388], [1.04, 3.333, 22.715], [6.612, 5.082, 24.536], [9.006, 3.16, 20.524], [1.95, 6.571, 18.85], [7.686, 5.302, 13.04], [2.506, 3.334, 24.11], [4.661, 3.467, 18.738], [2.824, 8.35, 20.595], [1.033, 6.836, 22.722], [3.538, 9.122, 17.968], [1.031, 10.337, 22.722], [3.509, 6.529, 20.332], [2.502, 10.337, 24.112], [9.047, 8.586, 24.479], [5.092, 5.241, 20.944], [8.761, 4.192, 17.047], [3.797, 1.586, 24.485], [3.762, 3.332, 22.527], [2.702, 3.062, 16.375], [6.282, 6.837, 22.725], [1.36, 5.083, 24.536], [10.418, 8.586, 23.008], [5.173, 5.083, 23.012], [1.41, 3.657, 14.901], [4.587, 2.809, 15.856], [10.164, 4.87, 20.676], [9.003, 10.336, 22.522], [9.719, 3.239, 18.568], [5.11, 1.887, 20.903], [6.607, 8.585, 24.539], [10.407, 1.77, 20.843], [7.696, 1.514, 20.384], [1.354, 1.589, 24.537], [2.74, 1.308, 20.05], [6.659, 5.919, 19.715], [5.062, 8.184, 15.892], [3.8, 5.085, 24.481], [9.047, 1.58, 24.481], [7.007, 2.844, 17.332], [7.234, 4.003, 19.962], [8.966, 2.834, 15.615], [7.686, 5.838, 14.557], [7.313, 7.307, 14.319], [7.904, 6.93, 11.371], [0.11, 5.237, 17.189], [6.668, 2.084, 15.242], [9.894, 7.698, 18.494], [7.916, 7.472, 20.093], [5.162, 0.343, 12.033], [1.569, 1.329, 16.598], [9.22, 8.269, 19.753], [0.579, 9.432, 16.405], [10.217, 2.649, 13.842], [9.064, 5.654, 15.155], [5.716, 3.579, 12.602], [6.662, 4.948, 15.246], [0.801, 1.365, 18.922], [1.349, 5.805, 15.509], [2.413, 7.591, 16.294], [5.217, 4.918, 17.052]]}, "structure_after_r2SCAN": {"cell_angstrom": [10.5, 10.5, 30.0], "elements": "Si O O Si Si Si Si O O Si Si O Si O O O O O O Si O O Si O O O O Si O Si O Si O O O O O O Si O O O Si O Si O Si Si O Si O Si Si O O Si O O O O O O O Si O Si O O O O O O O O O Hf Hf Hf O O O Hf O Hf O Hf O Hf Hf Hf O O O Hf O O Hf Hf O O Hf Hf O O O Hf O O Hf O O Hf O O O O O Hf Hf O O Hf O O Hf O O Hf Hf O O O O O O O O O O O Hf O O O O O O P O Y O Y O O O O P O Y O O O Y Y O Y", "tags": "0001100000110101011101100110010111110111010011111000110111100100101010101212122222122221221121121121212111221112112121221122122221112112112111221111111111111111111111", "positions_angstrom": [[0.76, 0.581, 6.155], [4.452, 4.374, 8.321], [8.65, 3.185, 7.044], [4.191, 3.86, 12.247], [9.424, 3.42, 10.509], [4.683, 7.5, 6.854], [5.706, 1.906, 6.247], [0.191, 9.733, 6.861], [2.17, 0.05, 5.502], [8.631, 1.666, 6.455], [3.635, 6.738, 12.385], [4.114, 6.965, 10.827], [9.533, 9.768, 8.004], [7.852, 0.359, 10.954], [4.379, 6.017, 6.241], [2.013, 3.199, 18.266], [1.183, 1.844, 7.08], [2.519, 0.16, 11.808], [7.79, 3.51, 10.767], [1.14, 10.384, 12.585], [5.341, 3.475, 5.983], [5.713, 10.114, 9.585], [7.318, 3.56, 12.283], [3.704, 10.429, 7.757], [3.813, 7.754, 8.21], [1.987, 6.628, 12.409], [10.196, 3.675, 11.88], [9.352, 4.511, 7.648], [2.787, 3.875, 6.344], [3.775, 8.608, 16.323], [4.206, 8.718, 5.864], [1.729, 10.44, 15.56], [9.981, 9.913, 9.58], [7.951, 2.518, 13.28], [1.158, 0.534, 14.08], [0.837, 8.834, 12.602], [7.197, 1.58, 5.704], [6.654, 8.803, 11.9], [3.176, 4.417, 9.313], [4.276, 7.905, 13.239], [8.646, 0.603, 7.697], [3.749, 4.193, 10.762], [1.56, 3.396, 7.291], [2.054, 3.38, 8.837], [3.097, 7.245, 9.568], [3.982, 5.256, 13.05], [1.0, 7.62, 11.524], [3.789, 1.13, 11.575], [1.873, 8.116, 10.212], [7.62, 7.162, 8.003], [9.89, 1.242, 5.462], [4.726, 0.668, 8.787], [6.374, 10.177, 11.087], [3.462, 2.428, 12.516], [8.622, 8.436, 8.0], [9.416, 0.554, 10.588], [7.199, 6.85, 9.509], [3.911, 1.434, 9.975], [6.53, -0.085, 14.565], [9.582, 4.357, 9.244], [0.354, 4.46, 7.012], [10.311, 0.618, 11.977], [4.675, 0.869, 5.527], [4.265, 4.461, 6.696], [9.705, 1.949, 9.892], [3.661, 10.243, 6.132], [2.416, 5.832, 9.197], [8.454, 5.859, 7.419], [10.053, 7.063, 11.232], [5.608, 1.663, 7.864], [3.254, 9.873, 15.34], [6.298, 7.531, 7.116], [2.493, 4.775, 20.318], [6.678, 1.501, 24.231], [1.476, 9.809, 18.911], [5.24, 1.5, 22.705], [5.972, 8.68, 14.078], [10.495, 4.995, 22.701], [6.352, 10.248, 22.418], [9.123, 4.994, 24.169], [3.826, 6.755, 22.226], [10.49, 1.499, 22.702], [5.058, 6.393, 18.525], [5.238, 8.501, 22.711], [3.824, 10.253, 22.223], [7.825, 10.248, 23.803], [9.084, 3.239, 22.218], [1.361, 8.261, 17.822], [7.828, 6.747, 23.803], [7.829, 3.244, 23.801], [6.194, 0.272, 18.541], [10.301, 8.298, 20.554], [3.867, 8.505, 24.183], [0.957, 4.83, 18.873], [7.485, 5.601, 17.637], [9.078, 6.749, 22.219], [3.528, 9.879, 19.935], [7.094, 10.06, 20.13], [1.426, 8.5, 24.23], [3.234, 4.952, 16.329], [2.575, 6.749, 23.808], [6.301, 2.243, 18.915], [6.361, 3.248, 22.41], [5.37, 8.91, 20.482], [8.921, 9.853, 19.113], [3.502, 3.001, 20.108], [1.112, 3.247, 22.41], [6.684, 4.995, 24.231], [9.016, 3.121, 20.258], [2.023, 6.518, 18.613], [7.713, 5.164, 12.723], [2.577, 3.247, 23.804], [4.623, 3.332, 18.424], [2.763, 8.238, 20.462], [1.104, 6.749, 22.417], [3.627, 9.059, 17.867], [1.102, 10.25, 22.417], [3.572, 6.474, 20.074], [2.573, 10.25, 23.807], [9.119, 8.499, 24.174], [5.18, 5.207, 20.644], [8.852, 4.221, 16.854], [3.868, 1.5, 24.179], [3.833, 3.246, 22.222], [2.874, 3.001, 16.283], [6.353, 6.75, 22.42], [1.432, 4.997, 24.23], [10.489, 8.5, 22.703], [5.244, 4.997, 22.706], [1.535, 3.574, 14.813], [4.699, 2.722, 15.61], [10.21, 4.83, 20.429], [9.075, 10.25, 22.216], [9.79, 3.231, 18.326], [5.08, 1.71, 20.545], [6.679, 8.498, 24.233], [10.404, 1.721, 20.566], [7.697, 1.511, 20.222], [1.426, 1.503, 24.232], [2.616, 1.26, 19.942], [6.758, 5.999, 19.502], [5.209, 8.084, 15.809], [3.872, 4.998, 24.175], [9.118, 1.494, 24.176], [7.027, 3.001, 17.13], [7.284, 4.044, 19.68], [9.068, 2.73, 15.55], [7.768, 5.707, 14.242], [7.471, 7.199, 13.96], [7.965, 7.063, 11.384], [0.192, 5.265, 16.957], [6.765, 1.975, 15.174], [9.904, 7.712, 18.194], [7.875, 7.814, 19.775], [5.234, 0.474, 11.977], [1.769, 1.253, 16.485], [9.318, 8.394, 19.44], [0.713, 9.384, 16.179], [10.301, 2.622, 13.816], [9.147, 5.466, 14.808], [5.734, 3.485, 12.379], [6.701, 4.942, 14.977], [0.768, 1.269, 18.691], [1.535, 5.733, 15.32], [2.555, 7.532, 16.124], [5.382, 4.868, 16.865]]}, "run_times": ["melt and quench of 2 cells with the learned potential PET-MAD, 64 runs (166 atoms): 2,109 to 5,119 s each on 4 vCPUs (AMD EPYC, Intel Xeon).", "r²SCAN relaxation, 128 runs (166 atoms): 110 to 1,414 s each on 16 vCPUs (AMD EPYC, Intel Xeon).", "HSE06 single point, 4 runs (166 atoms): 738 to 1,141 s each on 16 vCPUs (Intel Xeon)."]}